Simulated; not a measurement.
{"formula": "Sc6SiSe2S3", "space_group": "C2/m", "property": "band gap", "method": {"name": "HSE06, without phonons or spin–orbit coupling", "program": "dft", "known_error": "In our tests HSE06 closed several narrow gaps, of up to 0.3 eV, and an optical one of 0.75 eV. A zero can also be false where the real crystal has a lower symmetry."}, "notes": ["The calculation keeps the crystal's symmetry, so it could miss a gap that needs orbitals or charges to order, or atoms to pair."], "values": {"band_gap_eV": 0.0}, "structure": {"cell": {"a": 6.551, "b": 11.356, "c": 6.531, "beta": 109.51}, "sites": [["Sc", "4i", 0.2315, 0, 0.7421], ["Sc", "8j", 0.2449, 0.1583, 0.2595], ["Si", "2a", 0, 0, 0], ["Se", "4g", 0, 0.3334, 0], ["S", "2d", 0, 0.5, 0.5], ["S", "4h", 0, 0.1707, 0.5]], "relaxed_in": "r²SCAN", "starting_structure": "a calculated one from the Alexandria database"}, "ground_state": {"method": "r²SCAN", "program": "dft", "energy_above_hull_meV_per_atom": 21, "band_gap_eV": 0.0, "magnetic_order": "none"}, "run_times": {"this_property": ["HSE06 single point with band energies (12 atoms, 4×4×4 k-mesh, bands at 7 k-points): 26 s on 16 vCPUs (AMD EPYC)."]}}